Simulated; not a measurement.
{"material": "amorphous Sb₆Te₇₀Se₂₄", "family": "selector and phase-change alloys", "design": {"base": "Te", "second": "Se", "second_percent": 24, "third": "Sb", "third_percent": 6, "fourth": null, "fourth_percent": 0}, "nominal_atomic_percent": {"Sb": 6.0, "Se": 24.0, "Te": 70.0}, "method": "One cell of this glass. A learned potential (a NEP) made a melt of about 100 atoms at 1400 K. The DFT code then cooled it on r²SCAN+rVV10's own forces, from 1200 to 300 K at 14 K/ps under 0.3 GPa, at Γ, with large-core PAW datasets, a cutoff of 300 eV, a smearing of 0.15 eV, steps of 10 fs and a loose convergence of the electrons. It then relaxed the atoms and the volume at 0 K, with its usual datasets. One cell's values scatter about the glass's. The load was chosen to bring six trial glasses near their measured densities when a learned potential cooled them. So fast a quench leaves more disorder than a real glass has, and the composition may really crystallise or unmix. The DFT code calculated the cells in r²SCAN+rVV10 at Γ, without spin. A cell counts as relaxed if no force is over 0.15 eV/Å. A learned potential proposes how the ions follow a strain or a field, and directions in which it slides are pinned. That can leave one cell's modulus a fifth too high. The moduli are Voigt's averages, an upper bound. Neighbours are counted within 0.4 Å of the sum of their covalent radii but not across four-membered rings, and their means are over the atoms. The mean bond length averages each kind of bond's median. The formation energy is from the elements' crystals, in the same build and at the same cutoff but on their own k-meshes, with no correction. The electrons' responses are plain r²SCAN's. ε∞ and the Born charges are by perturbation theory, on a shifted 2×2×2 mesh. The spectrum is the DFT code's, of independent electrons on a 2×2×2 mesh, with the empty bands raised by HSE06's shift. Tauc's line is fitted where α is 100,000 to 400,000 per cm. The index is at 1550 nm, from that spectrum alone. The index leaves out the defects' absorption, below the Tauc gap or under 0.25 eV in r²SCAN. From that cut up to the foot of the range of Tauc's fit, or to 0.2 eV above the cut if that is higher, ε₂ is capped by a curve of Tauc's form, (1 − cut/E)², which is scaled to meet the spectrum there, so that ε₂ falls to zero with no step. That shape is a choice. The cut, and the share of ε₂ that the cap keeps, are the whole glass's. A nearly gapless cell's index can be a fifth from the others'. In plain r²SCAN this cell's gap is 0.68 eV at Γ, but 0.59 eV on the spectrum's mesh, so a gap at Γ overstates its band gap.", "check_against_measurements": "None of these values has been checked against measurements.", "atoms_in_the_cell": {"Sb": 6, "Se": 24, "Te": 70}, "density_g_per_cm3": 5.413, "youngs_modulus_gpa": null, "mean_coordination": 2.18, "mean_bond_length_angstrom": 2.718, "formation_energy_ev_per_atom": 0.081, "static_dielectric_constant": 22.449, "refractive_index": 4.157, "tauc_gap_ev": 0.843, "bulk_modulus_gpa": null, "shear_modulus_gpa": null, "electronic_dielectric_constant": 15.161, "hse06_gap_between_levels_at_gamma_ev": 1.01, "failures": [], "structure_relaxed_by_dft": {"cubic_cell_side_angstrom": 15.249, "positions_angstrom": {"Sb": [[6.279, 11.601, 2.124], [4.028, 14.667, 14.84], [7.476, 3.747, 0.282], [14.681, 0.757, 7.209], [15.203, 5.374, 1.115], [11.508, 11.982, 12.503]], "Se": [[9.155, 2.328, 14.077], [0.24, 8.467, 2.338], [11.063, 8.828, 11.847], [13.922, 4.256, 5.152], [5.023, 4.591, 2.163], [10.955, 5.174, 13.092], [11.25, 12.219, 9.952], [13.22, 2.248, 8.736], [7.579, 6.146, 14.397], [12.691, 14.276, 6.985], [14.347, 2.85, 1.125], [2.42, 8.774, 14.146], [5.547, 4.125, 11.215], [12.708, 5.892, 1.686], [6.495, 5.395, 7.808], [1.481, 5.901, 7.404], [2.289, 12.674, 2.687], [8.956, 11.9, 12.949], [11.895, 15.008, 1.956], [8.774, 5.674, 12.428], [14.513, 11.905, 14.91], [9.035, 0.183, 8.115], [10.802, 14.513, 13.175], [9.267, 4.74, 1.892]], "Te": [[2.286, 10.169, 11.082], [5.31, 2.06, 9.592], [13.781, 11.9, 9.591], [6.764, 14.159, 14.678], [10.943, 5.736, 9.209], [8.152, 0.866, 2.033], [14.585, 3.763, 10.4], [11.496, 5.19, 4.97], [7.783, 11.726, 6.478], [12.943, 8.409, 2.297], [5.156, 11.946, 11.32], [0.58, 6.49, 11.804], [5.422, 14.329, 8.069], [7.372, 0.945, 12.885], [11.688, 11.012, 0.744], [5.279, 1.415, 5.25], [8.484, 8.067, 6.897], [4.676, 5.121, 4.623], [7.153, 13.47, 10.144], [5.561, 10.536, 7.726], [2.6, 2.318, 9.392], [7.287, 4.376, 5.736], [13.228, 2.345, 14.149], [10.14, 13.397, 1.113], [2.335, 4.595, 14.106], [9.453, 9.437, 1.163], [3.603, 14.286, 12.037], [10.27, 12.394, 4.187], [1.506, 4.883, 3.61], [13.982, 1.754, 4.607], [4.567, 12.04, 4.356], [8.618, 6.787, 4.518], [13.909, 10.287, 5.741], [14.597, 8.041, 9.785], [14.694, 14.118, 11.04], [1.987, 3.414, 6.888], [11.096, 8.112, 7.758], [5.797, 8.922, 1.389], [1.797, 11.397, 8.563], [5.706, 9.999, 14.062], [9.922, 2.672, 3.324], [11.82, 7.508, 13.841], [2.722, 14.014, 8.788], [15.126, 8.142, 13.909], [0.391, 12.425, 5.57], [4.693, 3.136, 13.419], [0.16, 2.008, 12.496], [1.896, 1.734, 2.659], [3.523, 12.028, 0.466], [2.723, 0.474, 5.107], [10.702, 0.4, 6.176], [3.45, 8.051, 9.627], [0.791, 7.398, 4.693], [5.803, 7.389, 10.763], [9.476, 1.891, 9.995], [10.34, 3.955, 7.121], [13.69, 13.688, 3.546], [11.379, 11.153, 6.54], [14.151, 5.927, 8.088], [7.145, 14.803, 4.257], [3.313, 6.79, 0.289], [11.662, 0.657, 11.202], [4.441, 2.05, 1.643], [7.227, 9.74, 10.194], [8.467, 9.361, 12.91], [5.093, 8.221, 6.098], [0.105, 13.704, 1.279], [1.0, 12.997, 13.093], [8.43, 10.361, 3.771], [3.194, 9.548, 4.563]]}}, "notes_on_the_results": {"why_null": "Values of youngs_modulus_gpa, bulk_modulus_gpa and shear_modulus_gpa that aren't known to be sound are left out."}, "run_times": ["melt and quench on a learned NEP in LAMMPS, and an anneal on PET-MAD-S 1.6, of which only 4 hot melts are used here, 6 runs (100 atoms): 796 to 943 s each on 4 vCPUs (AMD EPYC, Intel Xeon).", "r²SCAN+rVV10 dynamics in the DFT code, for one of a quench's four stages, 16 runs (100 atoms): 182 to 302 s each on one H100.", "r²SCAN+rVV10 relaxation, 4 runs (100 atoms): 689 to 1,919 s each on 8 vCPUs (Intel Xeon).", "r²SCAN optical spectrum and HSE06 levels in the DFT code, 4 runs (100 atoms): 144 to 471 s each on 16 vCPUs (AMD EPYC, Intel Xeon).", "r²SCAN+rVV10 elastic constants in the DFT code, with the ions' moves proposed by the learned potential PET-MAD-S 1.6, 4 runs (100 atoms): 221 to 1,016 s each on 16 vCPUs (AMD EPYC, Intel Xeon).", "r²SCAN response to a field in the DFT code, 3 runs (100 atoms): 25 to 36 s each on one H100.", "r²SCAN+rVV10 force constants in the DFT code, along moves proposed by the learned potential PET-MAD-S 1.6, 3 runs (100 atoms): 164 to 197 s each on 16 vCPUs (AMD EPYC)."]}